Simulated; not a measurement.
{"formula": "AgSb4Te7", "space_group": "P-3m1", "property": "electric field gradients and quadrupole couplings", "method": {"name": "r²SCAN+rVV10", "program": "dft", "known_error": "In our tests on 74 crystals, 83 quadrupole couplings of various elements lay typically 10% from the measured ones, and within 25% four times in five, though small ones can be far off."}, "notes": ["The gradients are for atoms at rest. Vzz is the tensor's principal value of largest size. A coupling is the size of eQVzz/h, for the isotope's tabulated quadrupole moment Q (Stone, IAEA, INDC(NDS)-0833, 2021). A site's number counts its element's sites in the structure's order.", "Spin–orbit coupling is left out, which can move the gradients at and beside Sb and Te. In our tests it moved some heavy elements' by next to nothing, and Bi's in Bi₂Se₃ by over half.", "At Ag, Te1, Te2, Te3 and Te4, a coarser mesh of k-points may change the gradient by up to a quarter, or by 0.04 × 10²¹ V/m² where it is small."], "structure": {"cell": {"a": 4.249, "c": 23.917}, "sites": [["Ag", "1a", 0, 0, 0], ["Sb", "2d", "1/3", "2/3", 0.1475], ["Sb", "2d", "1/3", "2/3", 0.4165], ["Te", "1b", 0, 0, 0.5], ["Te", "2c", 0, 0, 0.2195], ["Te", "2d", "1/3", "2/3", 0.6552], ["Te", "2d", "1/3", "2/3", 0.9323]], "relaxed_in": "r²SCAN+rVV10", "starting_structure": "a calculated one from the Alexandria database"}, "values": {"sites": {"Ag": {"Vzz_1e21_V_per_m2": 0.37, "asymmetry": 0.0}, "Sb1": {"Vzz_1e21_V_per_m2": 1.31, "asymmetry": 0.0, "Vzz_axis": "along c", "isotope": "121Sb", "quadrupole_coupling_size_MHz": 17.2, "highest_NQR_line_MHz": 5.17}, "Sb2": {"Vzz_1e21_V_per_m2": 1.61, "asymmetry": 0.0, "Vzz_axis": "along c", "isotope": "121Sb", "quadrupole_coupling_size_MHz": 21.2, "highest_NQR_line_MHz": 6.36}, "Te1": {"Vzz_1e21_V_per_m2": 13.2, "asymmetry": 0.0}, "Te2": {"Vzz_1e21_V_per_m2": -1.95, "asymmetry": 0.0}, "Te3": {"Vzz_1e21_V_per_m2": -1.35, "asymmetry": 0.0}, "Te4": {"Vzz_1e21_V_per_m2": 3.75, "asymmetry": 0.0}}}, "ground_state": {"method": "r²SCAN+rVV10", "program": "dft", "energy_above_hull_meV_per_atom": 0, "magnetic_order": "none"}, "notes_on_the_results": {"notes": ["By Löwdin's projections, Sb1's p orbital along the axis of Vzz holds 0.92 electrons, and the two across it 0.93 each on average; Sb2's p orbital along the axis of Vzz holds 0.91 electrons, and the two across it 0.93 each on average. These counts move charge from anions to cations, so they compare only between sites with like neighbours, and to about 0.03 electron. In our tests an imbalance of under 0.2 electron followed the gradient poorly.", "The remaining notes are on the crystal's structure and ground state.", "The ground state's Fermi level lies about 0.3 eV below a gap of about 0.4 eV, with 1 hole between them for every 12 atoms."]}, "run_times": {"this_property": ["r²SCAN+rVV10 single point with electric field gradients, 2 runs (12 atoms): 14 s (288 k-points) and 20 s (576 k-points) on 16 vCPUs (AMD EPYC).", "r²SCAN+rVV10 single point (12 atoms, 288 k-points): 16 s on 16 vCPUs (AMD EPYC).", "Together these used 13 vCPU-minutes."]}}